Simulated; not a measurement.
{"formula": "Ta4InGaC2", "space_group": "P-6m2", "property": "relaxed structure and formation energy", "method": {"name": "r²SCAN", "program": "dft", "known_error": "On alloys and other crystals with few anions or none in our tests, it missed measured formation enthalpies by 0.05 eV per atom and volumes by 1.5% on average. Its competing phases and elements may have used any of our builds. Put on one zero, their energies agreed within 0.13 meV per atom in nine of ten, but about one magnetic run in fifty ended in another state."}, "notes": ["A learned potential took the relaxation's first steps, and DFT finished it. No distortion of lower symmetry was looked for, except any that an order of spins or orbitals brings, so the crystal may be unstable against one.", "The values with spin–orbit coupling rest on a further run, with no atom moved. All the others leave it out.", "The hull is built from a list of measured and predicted phases of these elements, in the same method. Most of those were relaxed by a learned potential and then loosely by DFT, which in a few left the potential's cell as it was.", "In our tests the cohesive energies of 22 transition metals missed by 0.4 eV per atom on average, and a compound carries its elements' errors in proportion.", "The states at the Fermi level are averaged over about 0.1 eV.", "A label such as Ta1 counts that element's sites, in the structure's order.", "Our list of phases has no other structure of this formula, so none was compared."], "structure": {"cell": {"a": 3.128, "c": 14.003}, "sites": [["Ta", "2g", 0, 0, 0.3469], ["Ta", "2h", "1/3", "2/3", 0.1728], ["In", "1a", 0, 0, 0], ["Ga", "1d", "1/3", "2/3", 0.5], ["C", "2i", "2/3", "1/3", 0.2594]], "relaxed_in": "r²SCAN", "before_relaxation": {"source": "a calculated one from the Open Quantum Materials Database", "space_group": "P-6m2", "cell": {"a": 3.148, "c": 14.074}, "sites": [["Ta", "2g", 0, 0, 0.3456], ["Ta", "2h", "1/3", "2/3", 0.1728], ["In", "1a", 0, 0, 0], ["Ga", "1d", "1/3", "2/3", 0.5], ["C", "2i", "2/3", "1/3", 0.2588]]}}, "values": {"formation_energy_eV_per_atom": -0.519, "energy_above_hull_meV_per_atom": 32, "cohesive_energy_eV_per_atom": 7.06, "band_gap_eV": 0.0, "states_at_fermi_level_per_eV_per_atom": 0.39, "unenhanced_sommerfeld_coefficient_mJ_per_K2_per_mol_of_atoms": 0.93, "density_g_per_cm3": 13.05, "volume_Å3_per_atom": 14.83, "magnetic_order": "none", "formation_energy_with_spin_orbit_eV_per_atom": -0.521, "band_gap_with_spin_orbit_eV": 0.0, "states_at_fermi_level_with_spin_orbit_per_eV_per_atom": 0.43, "dimensions_of_bonding": 3, "is_polar": false, "nearest_neighbours_Å": {"Ta–C": 2.18, "Ta–Ga": 2.8, "Ta–In": 3.02}, "neighbours": {"Ta1": "3 C at 2.18 Å, 3 Ga at 2.80 Å and 9 Ta (3 at 3.03 and 6 at 3.13 Å)", "Ta2": "3 C at 2.18 Å, 3 In at 3.02 Å and 9 Ta (3 at 3.03 and 6 at 3.13 Å)", "In": "6 Ta at 3.02 Å and 6 In at 3.13 Å [anticuboctahedron]", "Ga": "6 Ta at 2.80 Å and 6 Ga at 3.13 Å [anticuboctahedron]", "C": "6 Ta at 2.18 Å [CTa₆ octahedron]"}, "lowest_mixture_of_other_formulas": [{"formula": "Ta2GaC", "space_group": "P6_3/mmc", "share_of_atoms": 0.5, "formation_energy_eV_per_atom": -0.577, "structure_is_from": "the Materials Project"}, {"formula": "Ta2C", "space_group": "P-3m1", "share_of_atoms": 0.375, "formation_energy_eV_per_atom": -0.698, "structure_is_from": "the Materials Project"}, {"formula": "In", "share_of_atoms": 0.125}], "energy_above_that_mixture_meV_per_atom": 32}, "notes_on_the_results": {"notes": ["Through its 3 C, each Ta shares edges with 3 Ta, and corners with 9 Ta (Ta–C–Ta 92 to 180°). That count leaves out In and Ga.", "The formation energy is relative to bcc Ta, tetragonal In, α-Ga and graphite.", "No lower state came from starting with parallel spins."]}, "run_times": {"relaxation_and_ground_state": ["The learned potential PET-MAD, first guess at the structure, which DFT may not use (8 atoms): 13 s on 4 vCPUs (AMD EPYC).", "r²SCAN single point, 5 runs (8 atoms): from 10 s (363 k-points, light settings) to 26 s (1,024 k-points) on 4 vCPUs (Intel Xeon), summing to 82 s.", "r²SCAN relaxation (8 atoms, 432 k-points, 5 steps): 18 s on 4 vCPUs (Intel Xeon).", "r²SCAN single point with band energies (8 atoms, 507 k-points, bands at 164 k-points): 36 s on 4 vCPUs (Intel Xeon).", "r²SCAN single point with density of states (8 atoms, 162 k-points, 1,296-point k-mesh for the density of states): 20 s on 4 vCPUs (Intel Xeon).", "r²SCAN+SOC single point with density of states (8 atoms, 162 k-points, 1,296-point k-mesh for the density of states): 9 s on 16 vCPUs (AMD EPYC).", "Together these used 14 vCPU-minutes."]}}